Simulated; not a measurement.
{"formula": "UAuGa", "space_group": "P6_3/mmc", "property": "plasma frequency and Fermi velocity", "method": {"name": "r²SCAN", "program": "The DFT code and BoltzTraP2 26.3.1", "known_error": "In our tests on 28 metals, its plasma frequencies missed the measured ones by 13% in the median and were mostly too high, most of all in the magnets Fe and FeSn, at 1.7 and 2.6 times the measured."}, "notes": ["BoltzTraP2 interpolated the bands from 1020 irreducible k-points. The sums over the Fermi surface are at 300 K, without spin–orbit coupling, averaged over magnetic domains. The plasma frequency is Drude's, unscreened. All electrons are taken to have one mean free path λ, which isn't calculated. Correlations that make electrons heavier are left out.", "In reality an actinide's 5f bands are much changed by spin–orbit coupling and by correlation, which are left out, so these figures are only a rough guide wherever those bands reach the Fermi level.", "These are the figures of the magnetic order that is given, and can change much with that order.", "The remaining notes are on the crystal's structure and ground state.", "A partly filled 5f shell has several states in r²SCAN, and a calculation can end in one that is up to 0.1 eV per atom above the lowest, with another gap and another ranking of the magnetic orders. In our tests, r²SCAN's volumes for metals with moments on uranium ran from 4% too small to 7% too large.", "DFT can miss strong correlation in the 5f bands of uranium, so the real states at the Fermi level may be quite different.", "r²SCAN can give a metal moments that are too large, or that the real one lacks, and can choose the wrong order."], "caution": "The crystal's structure or ground state is in some doubt; see the notes after the results.", "structure": {"cell": {"a": 4.799, "c": 5.945}, "sites": [["U", "2a", 0, 0, 0], ["Au", "2c", "1/3", "2/3", 0.25], ["Ga", "2d", "1/3", "2/3", 0.75]], "relaxed_in": "r²SCAN", "starting_structure": "a calculated one from the Materials Project"}, "values": {"plasma_frequency_eV": 2.04, "rms_fermi_velocity_1e5_m_per_s": 2.59, "resistivity_times_mean_free_path_1e-16_ohm_m2": 34.6, "lowest_plasma_frequency_eV": 1.61, "highest_plasma_frequency_eV": 2.71, "resistivity_times_mean_free_path_along_best_axis_1e-16_ohm_m2": 21.5, "resistivity_times_mean_free_path_along_worst_axis_1e-16_ohm_m2": 49.9}, "ground_state": {"method": "r²SCAN", "program": "dft", "energy_above_hull_meV_per_atom": 0, "magnetic_order": "antiferromagnetic"}, "notes_on_the_results": {"notes": ["The plasma frequency is 1.61 eV in the ab plane and 2.71 along c, with a root mean square of 2.04. On their own k-mesh, these sums have 0.47 states per eV and atom at the Fermi level.", "The resistivity times λ is 49.9 × 10⁻¹⁶ Ω m² in the ab plane and 21.5 along c, with a harmonic mean of 34.6.", "The remaining notes are on the crystal's structure and ground state.", "The ground state's moments on uranium are the spins alone, without the orbital moments that spin–orbit coupling brings. The real moments on uranium, and their order, may be quite different, and in many such metals they vanish."]}, "run_times": {"this_property": ["r²SCAN single point with band energies, 8 runs (12 atoms, 378 k-points, spin-polarised): from 54 s (bands at 510 k-points) to 2.2 min (bands at 69 k-points) on 16 vCPUs (Intel Xeon), summing to 9.7 min.", "BoltzTraP2, band interpolation and Boltzmann transport, 4 runs (12 atoms, 22 bands): from 4 s (69 irreducible k-points) to 9 s (1,020 irreducible k-points) on 4 vCPUs (AMD EPYC), summing to 25 s.", "Together these used 2.6 vCPU-hours."]}}